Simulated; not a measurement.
{"what": "The passage of one Al atom through monolayer h-BN with a single B vacancy, at 4% biaxial tension.", "series": ["Metals through monolayer h-BN with a single B vacancy, at 4% biaxial tension (the metal changes)", "Al through monolayer h-BN with a single B vacancy, under biaxial tension (the strain changes)"], "method": "Plane-wave PAW DFT in our DFT code, with a smooth cutoff about 510 eV, Gaussian smearing of 0.01 eV, a dipole correction and a search for lower electronic states at each minimum and top. Structures, and every value that names no other method, are from r²SCAN+rVV10 on Γ alone, at its own lattice constant. The values of HSE06+rVV10, rev-vdW-DF2, RPBE are single points at those structures, and not their own minima or saddles. HSE06's rVV10 has our DFT code's own fitted damping. RPBE has no dispersion. The periodic cell is neutral, with one guest, and the sheet free-standing, with no substrate, metal film or field. Energies are static, with no zero-point or thermal terms, and with collinear spin and no spin–orbit coupling.", "search": "The learned potential PET-MAD-S 1.6 proposed the structures: it dropped the atom on up to ten spots of each face (or of one, where they're alike) and put it at 16 random places in the sheet, all within 2.3 Å of the defect's middle. The minima and tops given here were then relaxed in r²SCAN+rVV10, with every atom free and the cell fixed, the tops by a climbing elastic band. The atom was also dropped into the widest channel in r²SCAN+rVV10 itself. The path is the lowest over all those hops, which may be joined through copies by symmetry. Hops that looked far lower than the highest weren't climbed. No path was tried on which the atom stays behind in place of one of the sheet's, so a lower route may exist.", "lab_check": "The barriers are unchecked, as we found no measured one for a metal's passage through a known opening. Against related measurements, mostly on supported sheets or bulk crystals, r²SCAN+rVV10 missed two of our marks. Taking a top under the free atom's energy plus 0.3 eV as passable, it gave 4 of 5 reported outcomes (3 of them inferred with DFT's help), but not the only one that was blocked, Au at bilayer silica. For K on graphene it gave a binding 46% (0.46 eV) stronger, and a height just over 7% lower, than those on graphite, against marks of 25% and 7%. It met our marks on 6 bond lengths in graphene's holes (1.2% off on average; 4 are EXAFS fits of N-doped carbon powders) and on adatoms' sites and magnetism (5 of 6 right, but not Co's site).", "known_errors": "The search can miss a lower path or minimum. A second one, with other random starts and twice the effort, moved 5 of 58 random cases' barriers by over 0.1 eV: one down by 0.4 eV (53%), and four up by 8 to 14%. Another learned potential led DFT to a barrier over 0.1 eV lower in 2 of 27 (by 4 to 5%), and to such a deeper minimum in 1 of 28 (by 7% of its binding). Cells about twice as large moved 10 barriers by 0.05 eV on average (1.5% of their mean, but 45% of the smallest), and their binding energies by up to 7%, though the cases that depend most on the k-mesh weren't among them. In 4 cases VASP, on the same structures, differed by up to 0.02 eV in the barrier (at most 8%) and up to 0.13 eV in the binding energy (29% of that one).", "definitions": "A minimum counts if the guest has pulled none of the sheet's atoms from its place and lies within 3.1 Å of the defect's axis, or else only where no other was found. A landing is the lowest such one that an atom dropped from that side relaxed into, which can lie within the sheet, or at which the proposed paths stopped at over 0.5 Å from the middle on that side, if the way from there has the same top. A barrier is the path's top over that landing, so it leaves out the energy to get away again afterwards. The binding energy is the free atom's and the empty sheet's, less that of the deepest minimum that counts, which needn't lie on the path. A height is over the sheet's middle plane, as that lies about the atom. The solid metal is fcc Al.", "empty_sheet": {"cell": "N36B35", "unstrained_lattice_constant_A": 2.499, "faces_are_alike": true, "widest_straight_channel_radius_to_the_nuclei_A": 1.78, "buckling_A": 0.0, "cell_moment_muB": {"r²SCAN+rVV10": 1.0, "HSE06+rVV10": 1.0, "rev-vdW-DF2": 1.0, "RPBE": 1.0}, "highest_filled_and_lowest_empty_level_from_the_upper_vacuum_eV": {"r²SCAN+rVV10": [-6.18, -4.76], "HSE06+rVV10": [-6.73, -4.4]}, "about": "This is the lowest form that was found from starts near the plain cut. One whose atoms have hopped to other sites could be lower.", "largest_move_as_the_opening_relaxed_A": 0.3}, "free_atom_moment_muB": {"r²SCAN+rVV10": 1.0, "HSE06+rVV10": 1.0, "rev-vdW-DF2": 1.0, "RPBE": 1.0}, "outcome": "From above the atom relaxes as far as it does from below, so no barrier was found on the way in. What holds it back is the depth of its minimum. In r²SCAN+rVV10 the opening holds the atom 11.5 eV more tightly than the perfect sheet does, so getting away costs more than passing.", "energies": {"barrier_from_above_eV": {"r²SCAN+rVV10": 0.0}, "binding_energy_eV": {"r²SCAN+rVV10": 11.91, "HSE06+rVV10": 12.17, "rev-vdW-DF2": 11.6, "RPBE": 10.77}, "deepest_minimum_over_the_solid_metal_eV": {"r²SCAN+rVV10": -8.18}, "deepest_minimum_over_an_adatom_on_the_perfect_sheet_eV": {"r²SCAN+rVV10": -11.52, "HSE06+rVV10": -11.78, "rev-vdW-DF2": -11.21, "RPBE": -10.78}}, "agreement": {"binding_energy": "The 4 functionals span 1.40 eV (12% of r²SCAN+rVV10's value), and agree on the sign."}, "landing_from_above": {"height_A": -0.0, "nearest_neighbours_A": {"N": [1.74, 1.74, 1.74]}, "guest_hirshfeld_moment_muB": 0.0, "guest_bader_charge_e": 2.47, "largest_move_of_a_sheet_atom_A": 0.06, "cell_moment_muB": {"r²SCAN+rVV10": 0.0, "HSE06+rVV10": 0.0, "rev-vdW-DF2": 0.0, "RPBE": 0.0}, "highest_filled_and_lowest_empty_level_from_the_upper_vacuum_eV": {"r²SCAN+rVV10": [-6.12, -1.1], "HSE06+rVV10": [-6.66, -1.17]}}, "structures": {"about": "Cartesian positions in Å, from r²SCAN+rVV10, of the guest and of 24 of the sheet's atoms about its way.", "cell": [[15.596, 0.0, 0.0], [-7.798, 13.507, 0.0], [0.0, 0.0, 14.0]], "empty": ["N 1.55 -0.91 0.00", "B -1.35 2.31 0.00", "N -0.01 1.80 0.00", "N -1.32 3.81 0.00", "B 1.33 -2.32 0.00", "N 2.64 -3.05 0.00", "B 2.66 0.01 0.00", "N 3.95 -0.76 0.00", "B 1.34 2.30 0.00", "N 2.62 1.51 0.00", "B 0.00 4.53 0.00", "N 1.31 3.80 0.00", "B 3.93 -2.27 0.00", "B 3.91 2.26 0.00", "N -3.95 -0.76 0.00", "B -3.92 -2.26 0.00", "N -2.63 -3.04 0.00", "B -2.66 0.02 0.00", "N -1.54 -0.89 0.00", "B -3.92 2.26 0.00", "N -2.62 1.52 0.00", "B 0.00 -4.52 0.00", "B -1.32 -2.31 0.00", "N 0.00 -3.03 0.00"], "landing_from_above": ["Al 0.00 0.00 0.00", "N 1.51 -0.87 0.00", "B -1.32 2.35 0.00", "N 0.00 1.74 0.00", "N -1.33 3.83 0.00", "B 1.37 -2.32 0.00", "N 2.65 -3.06 0.00", "B 2.70 -0.03 0.00", "N 3.98 -0.76 0.00", "B 1.32 2.35 0.00", "N 2.62 1.51 0.00", "B 0.00 4.55 0.00", "N 1.33 3.83 0.00", "B 3.94 -2.27 0.00", "B 3.91 2.26 0.00", "N -3.98 -0.76 0.00", "B -3.94 -2.27 0.00", "N -2.65 -3.06 0.00", "B -2.70 -0.03 0.00", "N -1.51 -0.87 0.00", "B -3.91 2.26 0.00", "N -2.62 1.51 0.00", "B 0.00 -4.51 0.00", "B -1.37 -2.32 0.00", "N 0.00 -3.02 0.00"]}, "run_times": ["relaxation with r²SCAN+rVV10 in our DFT code (2 atoms): 4 s on 8 vCPUs (AMD EPYC).", "starting structures, relaxed by the learned potential PET-MAD-S 1.6 (71 atoms): 55 s on 4 vCPUs (AMD EPYC).", "r²SCAN+rVV10 relaxations in our DFT code, with searches for lower electronic states, 18 runs (71 to 72 atoms): 47 to 261 s each on 16 vCPUs (AMD EPYC).", "a search for resting places and paths, by the learned potential PET-MAD-S 1.6 (72 atoms): 88 s on 8 vCPUs (AMD EPYC).", "single points in our DFT code, with searches for lower electronic states, by r²SCAN+rVV10, rev-vdW-DF2, RPBE, 3 runs (1 to 72 atoms): 62 to 500 s each on 16 vCPUs (AMD EPYC).", "HSE06+rVV10 single point in our DFT code, started from r²SCAN+rVV10's, with searches for lower electronic states, 3 runs (1 to 72 atoms): 17 to 45 s each on one H200.", "r²SCAN+rVV10 relaxation of the solid metal in our DFT code (1 atoms): 8 s on 8 vCPUs (AMD EPYC)."]}